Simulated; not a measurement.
{"formula": "Mn3PS8", "space_group": "R-3m", "property": "band gap and magnetic moments under pressure", "method": {"name": "r²SCAN+rVV10, from cells of slightly less and more volume with the shape and atoms relaxed, at 0 K", "program": "dft", "known_error": "In our tests of r²SCAN on nine mostly stiff crystals without moments, the gap's dE/d ln V was on average 1.0 eV from the measured one and its dE/dP 7 meV per GPa, though a soft crystal's error per GPa can be many times that, and those tests say nothing of a magnet's slopes."}, "notes": ["Its molecules, chains or layers are only weakly bound to one another, so the modulus, and any slope per GPa, is rough.", "The remaining notes are on the crystal's structure and ground state.", "Without a U, the gap in r²SCAN+rVV10 of a compound with moments on an open d shell can be several times too narrow.", "r²SCAN+rVV10 can choose the wrong magnetic order, or give one to a crystal that really has none."], "caution": "Some of these results are doubtful; see the notes after them.", "values": {"gap_slope_with_pressure_meV_per_GPa": -24.3, "gap_slope_with_log_volume_eV": 0.73, "least_direct_gap_slope_with_log_volume_eV": -0.4, "log_moment_slope_with_log_volume": 0.27, "hydrostatic_bulk_modulus_GPa": 29.9}, "structure": {"cell": {"a": 6.658, "c": 17.195}, "sites": [["Mn", "9d", 0.5, 0, 0.5], ["P", "3b", 0, 0, 0.5], ["S", "6c", 0, 0, 0.2434], ["S", "18h", 0.1642, 0.8358, 0.5744]], "relaxed_in": "r²SCAN+rVV10", "starting_structure": "a calculated one from the Alexandria database"}, "ground_state": {"method": "r²SCAN+rVV10", "program": "dft", "energy_above_hull_meV_per_atom": 29, "band_gap_eV": 0.41, "magnetic_order": "antiferromagnetic"}, "notes_on_the_results": {"notes": ["With 2% less and more volume (steps of 0.02 in ln V), and the shape and atoms relaxed, in the same magnetic order, the pressure changes by +0.68 and −0.52 GPa, which is a bulk modulus of 29.9 GPa. Each 1% of volume changes a by 0.10% and c by 0.80%.", "The r²SCAN+rVV10 gap changes by −15 meV when squeezed and by +14 meV when stretched, so dE/d ln V is 0.73 eV and dE/dP is −24.3 meV per GPa.", "The least direct gap changes by +8 meV when squeezed and by −8 meV when stretched, so its dE/d ln V is −0.40 eV and its dE/dP is 13.4 meV per GPa.", "The integral of the spin density's size, which is 0.85 μB per atom, changes by −0.55% when squeezed and by +0.52% when stretched, so d ln m/d ln V is 0.27.", "A slope of under 1 eV in the volume is within the method's error, so even its sign is unsure."]}, "run_times": {"this_property": ["r²SCAN+rVV10 relaxation in a fixed cell, 5 runs (24 atoms, 108 k-points, spin-polarised): from 14 s (1 step) to 23 s (4 steps) on 16 vCPUs (AMD EPYC), summing to 93 s.", "r²SCAN+rVV10 single point with band energies, 3 runs (24 atoms, 108 k-points, bands at 27 k-points, spin-polarised): 14 to 21 s each on 16 vCPUs (AMD EPYC), summing to 53 s.", "Together these used 39 vCPU-minutes."]}}